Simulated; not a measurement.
{"formula": "Cs3CeSc2Te6", "space_group": "C2/m", "property": "altermagnetism and spin splitting", "method": {"name": "r²SCAN+rVV10", "program": "dft", "known_error": "Its classing of a given order agreed with a second analysis for all 137 antiferromagnets in our tests, so it is as sure as the calculated order and structure."}, "notes": ["These values belong to the calculated collinear order, which may well not be the real one, and another order would have others.", "The values leave out spin–orbit coupling.", "The remaining notes are on the crystal's structure and ground state.", "r²SCAN leaves the 4f electron of trivalent Ce at the Fermi level, which can make an insulator a metal. A partly filled 4f shell has several states in r²SCAN, and a calculation can end in one that is up to 0.1 eV per atom above the lowest.", "Beside the open 4f shell of trivalent Ce, Eu or Yb, the gap in r²SCAN+rVV10 usually opens at the 4f levels, and was 4 to 8 times too narrow in our tests on five oxides.", "r²SCAN+rVV10 can choose the wrong magnetic order, or give one to a crystal that really has none."], "caution": "The crystal's structure or ground state is in some doubt; see the notes after the results.", "values": {"is_altermagnet": false, "largest_spin_moment_within_a_sphere_μB": 1.04}, "structure": {"cell": {"a": 7.698, "b": 13.328, "c": 9.181, "beta": 106.27}, "sites": [["Cs", "2a", 0, 0, 0], ["Cs", "4g", 0, 0.3406, 0], ["Ce", "2d", 0, 0.5, 0.5], ["Sc", "4h", 0, 0.1674, 0.5], ["Te", "4i", 0.2075, 0, 0.6842], ["Te", "8j", 0.2396, 0.323, 0.6876]], "relaxed_in": "r²SCAN+rVV10", "starting_structure": "a calculated one from the Alexandria database"}, "ground_state": {"method": "r²SCAN+rVV10", "program": "dft", "energy_above_hull_meV_per_atom": 15, "magnetic_order": "antiferromagnetic", "kind_of_order_is_decided_in_this_method": false}, "notes_on_the_results": {"notes": ["In the calculated order, spins are opposed in 2/3 of the Ce–Ce pairs at 7.70 Å and in none at 9.18 Å. The real crystal's pattern can be another.", "It isn't an altermagnet, since a translation takes one spin's atoms to the other's, which makes the two spins' bands the same at every k-point. None of the orders that were searched is one.", "The remaining notes are on the crystal's structure and ground state.", "The magnetic order is undecided, since the lowest states are too close to rank with confidence. The spins lie 7.7 Å or more apart and hardly couple, so they would be paramagnetic at all but the lowest temperatures."]}}